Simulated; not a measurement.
{"formula": "MoOF3", "space_group": "Cm", "property": "effective masses", "method": {"name": "r²SCAN+U+rVV10 without spin–orbit coupling or phonons, as the bare bands' conductivity masses, averaged over each edge's carriers at 300 K", "program": "The DFT code and BoltzTraP2 26.3.1"}, "notes": ["A carrier's mass is the harmonic mean over directions.", "The distance to the next band is the least at one k-point, among the states within 0.1 eV of the edge.", "The masses are averaged over magnetic domains.", "The moments are held in their order, which a real crystal may have lost at 300 K. Another order, even of nearly the same energy, can halve or double a heavy mass.", "Values are capped at 50 mₑ. A heavier mass is only rough, and the interpolation's noise can make it far too light.", "These masses can depend strongly on the U, and with the same U two codes differed by a quarter in one of our tests. Real carriers in such a crystal may hop as small polarons, which are left out.", "The remaining notes are on the crystal's structure and ground state.", "r²SCAN+U+rVV10 can choose the wrong magnetic order, or give one to a crystal that really has none.", "With a U, an order of the d orbitals can distort a crystal far more than it really does."], "caution": "Some of these results are doubtful; see the notes after them.", "structure": {"cell": {"a": 5.554, "b": 8.031, "c": 5.56, "beta": 90.1}, "sites": [["Mo", "2a", 0, 0, 0], ["Mo", "2a", 0.4527, 0, 0.501], ["O", "2a", 0.1994, 0, 0.2407], ["O", "2a", 0.2005, 0, 0.7599], ["F", "2a", 0.7046, 0, 0.2515], ["F", "2a", 0.7093, 0, 0.7652], ["F", "4b", 0.4223, 0.2769, 0.0099], ["F", "4b", 0.4543, 0.2342, 0.5099]], "relaxed_in": "r²SCAN+U+rVV10 (U = 2.7 eV on Mo)", "starting_structure": "a calculated one from the Alexandria database"}, "values": {"electron_mass_mₑ": 6.6, "electron_masses_by_direction_mₑ": {"at 2° from [10−1]": 2.5, "along b": 25, "at 2° from [101]": "over 50"}, "electron_mass_within_layers_mₑ": 4.8, "electron_density_of_states_mass_mₑ": 11, "effective_density_of_conduction_states_at_300_K_per_cm3": 9.2e+20, "distance_to_the_next_conduction_band_of_its_spin_eV": 0.22, "hole_mass_mₑ": 8.7, "hole_masses_by_direction_mₑ": {"along [101]": 3.0, "along b": "over 50", "along [10−1]": "over 50"}, "hole_mass_within_layers_mₑ": 6.0, "hole_density_of_states_mass_mₑ": 14, "effective_density_of_valence_states_at_300_K_per_cm3": 1.3e+21, "distance_to_the_next_valence_band_of_its_spin_eV": 0.68}, "ground_state": {"method": "r²SCAN+U+rVV10", "program": "dft", "energy_above_hull_meV_per_atom": 2, "magnetic_order": "antiferromagnetic"}, "notes_on_the_results": {"notes": ["Electrons: 2.48 mₑ at 2° from [10−1], 25.0 along b and 100 at 2° from [101], with a harmonic mean of 6.62. Within the layers the mass runs from 2.48 mₑ at 2° from [10−1] to 100 at 2° from [101], with a harmonic mean of 4.84, or 4.73 with the heavier counted as 50. Their density-of-states mass, with all bands and valleys, is 11.0 mₑ. At the edge's own wavevector, the next band of its spin lies 0.36 eV higher. Among the states within 0.1 eV of the edge, that vertical distance falls to about 0.22 eV.", "Holes: 3.02 mₑ along [101], 92 along b and 380 along [10−1], with a harmonic mean of 8.71. Within the layers the mass runs from 3.02 mₑ along [101] to 380 along [10−1], with a harmonic mean of 6.00, or 5.70 with the heavier counted as 50. Their density-of-states mass, with all bands and valleys, is 13.9 mₑ. At the edge's own wavevector, the next band of its spin lies 0.79 eV lower. Among the states within 0.1 eV of the edge, that vertical distance falls to about 0.68 eV.", "The magnetic cell is twice as large as the crystal's primitive cell. That folds the bands, so the next band can be the same one, brought from another wavevector.", "The remaining notes are on the crystal's structure and ground state.", "The crystal's relaxation began in space group Cmcm with 10 atoms in the primitive cell, and didn't keep that symmetry.", "The gap in r²SCAN+U+rVV10 may be too narrow, but a U on Mo or W can also open a gap in a crystal that is really a metal."], "on_the_method": {"known_error": "We have no test on magnets or on bands as narrow as its electrons' and holes', whose masses depend strongly on the functional and the U, and whose real carriers often hop as small polarons."}}, "run_times": {"this_property": ["r²SCAN+U+rVV10 single point with band energies, 4 runs (20 atoms, 168 k-points, spin-polarised): from 47 s (bands at 121 k-points) to 1.8 min (bands at 304 k-points) on 16 vCPUs (AMD EPYC), summing to 5.6 min.", "BoltzTraP2, band interpolation and Boltzmann transport (20 atoms, 8 bands, 385 irreducible k-points): 5 s on 4 vCPUs (Intel Xeon).", "Together these used 90 vCPU-minutes."]}}